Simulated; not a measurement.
{"molecule": "GeMe(OMe)3", "what": "The cross section and rate for the ionisation of trimethoxy(methyl)germane by electrons, with its polarisability, in the gas", "formula": "C4H12GeO3", "ligands": {"Me": "methyl", "OMe": "methoxo"}, "about": "Each species is calculated as one molecule in vacuum, in its lowest form found. Molecules are chosen to fill series, and some have never been made.", "series": ["The ions of MMe(OMe)3, in the gas", "The ions of Ge(OMe)3X, in the gas", "The ions of GeMeX3, in the gas", "The ions of GeMe₄₋ₙ(OMe)ₙ, in the gas", "The ions of GeMe(OMe)ₙ, in the gas"], "method": {"structure": "The lowest form found of the neutral, a singlet, from starts that the learned potential OrbMol-v2 proposed. It was relaxed in ωB97X-D3(BJ), in PySCF.", "cross_section": "The binary-encounter-Bethe (BEB) model of Kim and Rudd (Phys. Rev. A 50, 3954), a formula with no fitted constant, on the binding and kinetic energies of Hartree–Fock orbitals from PySCF 2.15.1. Those are in def2-TZVP. The level with the largest share (85%) of the orbital that ωB97X-D3(BJ)'s ion lacks is moved to ωB97M-V's vertical ionisation energy, as is any that lies above that, and the others keep Hartree–Fock's energies, which are often too deep. The rates depend strongly on those levels, so they're rougher than the peak. It's the total over all the ions that a collision gives, but leaves out excitation followed by autoionisation. Orbitals of like energies are listed together. Atoms beyond Ne have that basis uncontracted, and SBKJC core potentials, after Huo and Kim (Chem. Phys. Lett. 319, 576). Ionisation from those cores is left out.", "on_G₀W₀'s_levels": "The same sum, on ωB97X-D3(BJ)'s orbitals in that basis, with their binding energies from PySCF's G₀W₀ (density-fitted, by analytic continuation), and with no level moved. Each estimates a band of the photoelectron spectrum, without spin–orbit coupling, though beyond about 20 eV a real band often breaks up into satellites. Levels that DFT puts deeper than 40 eV only keep DFT's energies, and are marked so. A level's make-up is Löwdin's, in the free atoms' orbitals.", "dipole_and_polarisability": "ωB97M-V without its VV10 term, in PySCF, with all electrons in x2c-TZVPPall and diffuse functions. The polarisability is the electronic part alone, from the dipole in small static fields."}, "checks_against_measurements": ["On 13 measured peak cross sections of main-group molecules (etchants, CO2 and halides of Si, Ga, Ge and Sn), BEB on Hartree–Fock's levels is off by a mean of 1.54 Å² (20.6%), and it misses the limits that were set beforehand (20% in values, 50% in their differences, and 85% of those with the right sign). Its mean signed error is -9.8%, and its largest is 3.71 Å². Its differences between related molecules are 38% off, and 10 of the 11 that are clearly not zero have the right sign. On those 13, BEB on G₀W₀'s levels is off by 22.7%, and misses the limits too. On 7 more (alcohols, oxides of nitrogen and C2H2), which are too few to judge, the two are off by 12.5% and 20.6%, or 16.1% and 19.5% with a rough value for SiMe4.", "The rates, and the cross sections away from the peak, aren't checked.", "On 240 measured photoelectron bands up to 20 eV, of 50 small closed-shell molecules with no metal (matched in order), G₀W₀ is off by a mean of 0.24 eV (1.6%) and at most 1.0 eV, which passes the limit of 3% that was set beforehand. On 58 measured first bands of closed shells, many with heavy atoms, G₀W₀ is off by a mean of 0.15 eV (1.3%) and at most 0.5 eV, which passes the limit of 3% that was set beforehand. Radicals' aren't checked.", "On 16 measured polarisabilities (of hydrides, halides, three metallocenes and OsO4), ωB97M-V is off by a mean of 0.31 Å³ (3.6%), which passes the limit of 6% that was set beforehand, as do its trends. It had no case like this one, so this counts as unchecked."], "vertical_ionisation_energy_eV": {"ωB97M-V": 9.99, "PBE0-D3(BJ)": 9.52, "r²SCAN-D4": 9.1, "B2GP-PLYP-D3(BJ)": 9.95}, "Hartree–Fock_orbitals_[binding_eV,kinetic_eV,electrons]": [[11.7, 52.7, 2, "moved to the ionisation energy"], [12.0, 52.8, 4], [12.5, 47.9, 4], [13.1, 39.3, 2], [14.0, 41.8, 2], [15.4, 28.9, 4], [15.9, 43.2, 2], [16.3, 38.2, 6], [16.7, 38.1, 2], [17.1, 34.6, 2], [17.6, 37.6, 4], [19.7, 38.0, 2], [24.8, 41.0, 6], [26.2, 31.9, 2], [35.9, 70.3, 4], [36.7, 65.3, 2], [306.5, 436.0, 8], [559.0, 794.4, 6]], "BEB_cross_section_Å²": {"10 eV": 0.0013, "12 eV": 0.201, "15 eV": 1.35, "20 eV": 4.77, "30 eV": 10.7, "50 eV": 16.3, "70 eV": 17.9, "100 eV": 17.9, "200 eV": 14.7, "500 eV": 8.87, "1000 eV": 5.43}, "its_peak": {"eV": 84, "Å²": 18.1}, "BEB_rate_coefficient_for_Maxwellian_electrons_m³_per_s": {"kT = 2 eV": {"value": 2.1e-16, "with_the_methods'_highest_and_lowest_ionisation_energies": [2.1e-16, 2.8e-16]}, "kT = 3 eV": {"value": 2.1e-15, "with_the_methods'_highest_and_lowest_ionisation_energies": [2.1e-15, 2.5e-15]}, "kT = 5 eV": {"value": 1.7e-14, "with_the_methods'_highest_and_lowest_ionisation_energies": [1.7e-14, 1.8e-14]}, "kT = 10 eV": {"value": 1e-13, "with_the_methods'_highest_and_lowest_ionisation_energies": [1e-13, 1.1e-13]}}, "on_G₀W₀'s_levels": {"G₀W₀_levels_[binding_eV,kinetic_eV,electrons,make-up]": [[10.5, 57.6, 4, "75% O 2p"], [10.6, 56.2, 2, "73% O 2p"], [11.3, 51.8, 4, "61% O 2p"], [12.1, 41.4, 2, "39% O 2p, 27% C 2p"], [12.9, 43.0, 2, "39% C 2p, 31% O 2p"], [14.5, 32.9, 2, "52% C 2p, 32% H 1s"], [14.6, 29.2, 2, "56% C 2p, 35% H 1s"], [14.7, 40.0, 2, "43% C 2p, 30% O 2p"], [15.1, 34.1, 4, "50% C 2p, 26% H 1s"], [15.2, 39.5, 2, "41% C 2p, 34% O 2p"], [15.6, 33.7, 4, "45% C 2p, 26% O 2p"], [16.2, 38.1, 4, "40% O 2p, 34% C 2p"], [18.0, 38.3, 2, "35% O 2p, 26% C 2p"], [22.1, 42.6, 6, "39% C 2s, 32% H 1s"], [23.3, 32.4, 2, "47% C 2s, 31% H 1s"], [30.4, 70.5, 4, "66% O 2s"], [31.1, 64.3, 2, "62% O 2s"], [280.4, 435.6, 8, "99% C 1s", "DFT's"], [522.6, 793.8, 6, "100% O 1s", "DFT's"]], "BEB_cross_section_Å²": {"12 eV": 0.459, "15 eV": 2.03, "20 eV": 6.39, "30 eV": 13.1, "50 eV": 19.0, "70 eV": 20.5, "100 eV": 20.3, "200 eV": 16.5, "500 eV": 9.84, "1000 eV": 6.0}, "its_peak": {"eV": 80, "Å²": 20.6}, "BEB_rate_coefficient_for_Maxwellian_electrons_m³_per_s": {"kT = 2 eV": 3.2e-16, "kT = 3 eV": 3.1e-15, "kT = 5 eV": 2.3e-14, "kT = 10 eV": 1.3e-13}, "agreement": "Its first level, at 10.38 eV, is 4% above ωB97M-V's vertical ionisation energy. Its peak is 14% above that on Hartree–Fock's levels, and its rate at kT = 3 eV is 44% above theirs."}, "in_ωB97M-V": {"dipole_moment_D": 1.03, "mean_polarisability_Å³": 13.5}, "atoms_in_ωB97X-D3(BJ)_Å": "Ge 0.000 0.000 0.000; C 0.958 0.159 -1.655; H 0.384 -0.306 -2.468; H 1.131 1.219 -1.889; H 1.929 -0.347 -1.562; C -1.852 2.011 -0.215; O -1.664 0.620 -0.021; H -1.499 2.340 -1.210; H -1.326 2.609 0.550; H -2.929 2.228 -0.146; C -1.221 -2.123 1.306; O -0.169 -1.692 0.457; H -1.266 -3.223 1.261; H -2.196 -1.715 0.993; H -1.042 -1.829 2.355; C 0.444 0.881 2.567; O 0.889 0.925 1.222; H 0.952 1.681 3.129; H 0.689 -0.085 3.042; H -0.647 1.042 2.649", "run_times": ["ωB97X-D3(BJ) relaxations of a neutral species, with its vibrations, and its single points in four functionals and with spin–orbit coupling, and its ions at that structure, its Hartree–Fock orbitals and its dipole in small fields, in PySCF (20 atoms): 1,129 s on 8 vCPUs (Intel Xeon).", "ωB97X-D3(BJ) single points of a neutral and its cation, with the neutral's Hartree–Fock orbitals and G0W0 levels, in PySCF (20 atoms): 135 s on 8 vCPUs (Intel Xeon)."]}